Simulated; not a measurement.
{"formula": "HgGaAlS4", "space_group": "I-4", "property": "relaxed structure and formation energy", "method": {"name": "r²SCAN", "program": "dft", "known_error": "On compounds other than oxides and halides in our tests, it missed measured formation enthalpies by 0.06 eV per atom and volumes by 1.6% on average. Its competing phases and elements may have used any of our builds. Put on one zero, their energies agreed within 0.13 meV per atom in nine of ten, but about one magnetic run in fifty ended in another state."}, "notes": ["A learned potential took the relaxation's first steps, and DFT finished it. No distortion of lower symmetry was looked for, except any that an order of spins or orbitals brings, so the crystal may be unstable against one.", "The values with spin–orbit coupling rest on a further run, with no atom moved. All the others leave it out.", "The hull is built from a list of measured and predicted phases of these elements, in the same method. Most of those were relaxed by a learned potential and then loosely by DFT, which in a few left the potential's cell as it was.", "The gap in r²SCAN is typically 20 to 30% too narrow, by our tests."], "structure": {"cell": {"a": 5.582, "c": 10.266}, "sites": [["Hg", "2a", 0, 0, 0], ["Ga", "2c", 0, 0.5, 0.25], ["Al", "2b", 0, 0, 0.5], ["S", "8g", 0.2234, 0.2305, 0.3653]], "relaxed_in": "r²SCAN", "before_relaxation": {"source": "a calculated one, made by putting other elements into a structure from the Materials Project or the Crystallography Open Database and relaxing it with the learned potential PET-OMat", "space_group": "I-4", "cell": {"a": 5.656, "c": 10.385}, "sites": [["Hg", "2a", 0, 0, 0], ["Ga", "2c", 0, 0.5, 0.25], ["Al", "2b", 0, 0, 0.5], ["S", "8g", 0.2217, 0.231, 0.3661]]}}, "values": {"formation_energy_eV_per_atom": -0.83, "energy_above_hull_meV_per_atom": 2, "cohesive_energy_eV_per_atom": 3.5, "band_gap_eV": 2.39, "gap_is_direct": true, "least_direct_gap_eV": 2.39, "density_g_per_cm3": 4.42, "volume_Å3_per_atom": 22.85, "magnetic_order": "none", "formation_energy_with_spin_orbit_eV_per_atom": -0.834, "band_gap_with_spin_orbit_eV": 2.38, "least_direct_gap_with_spin_orbit_eV": 2.38, "dimensions_of_bonding": 3, "is_polar": false, "nearest_neighbours_Å": {"Al–S": 2.26, "Ga–S": 2.28, "Hg–S": 2.56}, "neighbours": {"Hg": "4 S at 2.56 Å [HgS₄ tetrahedron, angles 107 to 115°]", "Ga": "4 S at 2.28 Å [GaS₄ tetrahedron, angles 106 to 118°]", "Al": "4 S at 2.26 Å [AlS₄ tetrahedron, angles 105 to 112°]", "S": "1 Al at 2.26 Å, 1 Ga at 2.28 Å (Al–S–Ga 113°) and 1 Hg at 2.56 Å"}, "shortest_distances_of_other_pairs_Å": {"Hg–Ga": 3.79, "Ga–Al": 3.79, "Hg–Al": 3.95}, "lowest_mixture_of_other_formulas": [{"formula": "HgAl2S4", "space_group": "I-4", "share_of_atoms": 0.5, "formation_energy_eV_per_atom": -0.988, "structure_is_from": "the Materials Project"}, {"formula": "HgGa2S4", "space_group": "I-4", "share_of_atoms": 0.5, "formation_energy_eV_per_atom": -0.677, "structure_is_from": "the Materials Project"}], "energy_above_that_mixture_meV_per_atom": 2}, "notes_on_the_results": {"notes": ["Through its 4 S, Hg shares corners with 4 Ga and 4 Al. Through its 4 S, Ga shares corners with 4 Hg and 4 Al. Through its 4 S, Al shares corners with 4 Hg and 4 Ga.", "The formation energy is relative to solid Hg, α-Ga, fcc Al and orthorhombic S₈.", "No moments survive from a start with parallel spins.", "The band gap is direct, at Γ."]}, "run_times": {"relaxation_and_ground_state": ["The learned potential PET-MAD, first guess at the structure, which DFT may not use (7 atoms): 9 s on 4 vCPUs (AMD EPYC).", "r²SCAN single point, 3 runs (7 atoms): from 5 s (36 k-points) to 11 s (245 k-points) on 4 vCPUs, summing to 25 s.", "r²SCAN relaxation (7 atoms, 4×4×4 k-mesh, 4 steps): 7 s on 4 vCPUs (Intel Xeon 6975P-C).", "r²SCAN single point with band energies, 2 runs (7 atoms, 4×4×4 k-mesh): 7 s (bands at 18 k-points) and 13 s (bands at 80 k-points) on 4 vCPUs (Intel Xeon 6975P-C).", "r²SCAN+SOC single point with band energies (7 atoms, 36 k-points, bands at 9 k-points): 15 s on 4 vCPUs (Intel Xeon Platinum 8175M).", "Together these used 5.1 vCPU-minutes."]}}